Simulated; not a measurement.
{"formula": "Y3CuSiS7", "space_group": "P6_3", "property": "point defect", "of": {"defect": "Cu on Si's site"}, "method": {"name": "HSE06 supercell at one k-point, with the atoms held where r²SCAN left them after a search in PBEsol, and corrected for its size", "program": "VASP 6.6.1, with our DFT code for the band gap and the permittivities, and pydefect 0.10.1 for the correction"}, "notes": ["Charges from +3 to −3 were calculated, in a supercell of 48 atoms whose images lie 9.9 Å apart. There, at one mean-value k-point, away from Γ, VASP relaxed 23 defect structures with PBEsol, and then, with r²SCAN, the best at each charge that the defect held. A relaxation stops, often at its first step in the second functional, once it is predicted to gain under 4 meV more in the first or 8 meV in the second, and that gain is counted. One that runs out of steps may have up to 50 meV left. The size correction (after Kumagai and Oba) uses a static permittivity of 14.5 to 17.0 by axis.", "Each charge's spin was chosen at a k-point that splits degenerate levels, and in PBEsol unless another came close there, so a higher one may be the true one. Only the nearest neighbours are listed, so longer bonds may be left out.", "The remaining notes are on the crystal's structure and ground state.", "r²SCAN puts Cu's and Ag's filled d levels too high, so such a compound's gap is typically 0.6 to 1.1 eV too narrow, and can close."], "caution": "Some of these results are doubtful; see the notes after them.", "structure": {"cell": {"a": 9.887, "c": 5.704}, "sites": [["Y", "6c", 0.1291, 0.3574, 0], ["Cu", "2a", 0, 0, 0.4558], ["Si", "2b", "1/3", "2/3", 0.5892], ["S", "2b", "1/3", "2/3", 0.2209], ["S", "6c", 0.0941, 0.2565, 0.4713], ["S", "6c", 0.1072, 0.5835, 0.7375]], "relaxed_in": "r²SCAN", "starting_structure": "a calculated one from the Materials Project"}, "values": {"host_band_gap_eV": 2.75, "stable_charges": [1, 0, -2, -3], "further_charges_may_be_stable": true, "transition_levels": [{"charges": "+1/0", "above_valence_band_eV": 0.29, "below_conduction_band_eV": 2.46}, {"charges": "0/-2", "above_valence_band_eV": 0.94, "below_conduction_band_eV": 1.81}, {"charges": "-2/-3", "above_valence_band_eV": 1.52, "below_conduction_band_eV": 1.23}]}, "ground_state": {"method": "r²SCAN", "program": "our DFT code", "energy_above_hull_meV_per_atom": 0, "magnetic_order": "none"}, "notes_on_the_results": {"notes": ["VASP then ran HSE06 on seven of the defect's structures and on the perfect cell, with the atoms held. Those are the states that were stable in r²SCAN or might become so, with any other spin that lay lowest in PBEsol but that neither of the two could hold, and the hybrid hasn't tested any other charge. The valence-band top is the perfect cell's highest level, moved by r²SCAN's step from its k-point to the true top, and the gap of 2.7 eV is HSE06's by our DFT code.", "A carrier is widely spread in the hybrid. In so small a cell its exchange with itself and the size correction then make its level too deep, so that isn't settled.", "A charge of +2 isn't counted, since its last carriers are probably the band's own, which only so small a cell holds near the defect.", "As the Fermi level rises through the gap, the defect's charge seems to go from +2 to +1, then 0, then −2, then −3. (+2/+1) isn't settled, and came out 0.00 eV above the valence-band top and 2.75 eV below the conduction-band bottom. (+1/0) lies 0.29 eV above the valence-band top and 2.46 eV below the conduction-band bottom. (0/−2) lies 0.94 eV above the valence-band top and 1.81 eV below the conduction-band bottom. It takes more than one electron at once, but there the charge −1 lies 0.09 eV higher, so near that a negative U isn't shown. (−2/−3) lies 1.52 eV above the valence-band top and 1.23 eV below the conduction-band bottom.", "Counting from the valence-band top, the study from r²SCAN's energies, in the same gap, has (+1/0) at 0.57 eV; (0/−1) at 0.65 eV; (−1/−2) at 1.15 eV; (−2/−3) at 1.64 eV. Not all of that study's levels are settled.", "At a charge of −3, it has 4 S at 2.28 Å, where Si had 4 S at 2.10 to 2.13 Å. At a charge of −2, with one unpaired electron and 49% of the atoms' spin on one Cu, it has 4 S at 2.23 to 2.30 Å, where Si had 4 S at 2.10 to 2.13 Å. At a charge of 0, with one unpaired electron and 61% of the atoms' spin on one Cu and one S, it has 4 S at 2.20 to 2.33 Å, where Si had 4 S at 2.10 to 2.13 Å (of which 1 S is now 3.17 Å away), and lies 1.2 Å off the site, and one S atom has moved 1.1 Å off its site, and two S have formed a bond of 2.11 Å. At a charge of +1, with two unpaired electrons and 57% of the atoms' spin on one Cu and two S, it has 4 S at 2.19 to 2.29 Å, where Si had 4 S at 2.10 to 2.13 Å (of which 1 S is now 3.22 Å away), and lies 1.2 Å off the site, and one S atom has moved 1.1 Å off its site, and two S have formed a bond of 2.11 Å. At a charge of +2, with one unpaired electron and 74% of the atoms' spin on one Cu and four S, it has 4 S at 2.17 to 2.28 Å, where Si had 4 S at 2.10 to 2.13 Å (of which 1 S is now 3.26 Å away), and lies 1.3 Å off the site, and one S atom has moved 1.2 Å off its site, and two S have formed a bond of 2.09 Å.", "At a charge of +2 a carrier has a wide orbital, which in so small a cell gains up to 0.14 eV too much by exchange with itself, so it may be bound that much less.", "Where Cu has a partly filled d or f shell, its levels are less sure, since its structures and spins come from semilocal functionals, and a hybrid too can misplace such a shell. That near the valence-band top, and at so high a charge, (+2/+1) may not lie in the gap at all, given the error of the correction for the cell's size.", "HSE06 often makes so wide a gap too narrow, by a few tenths of an eV or, in the widest, by over 2 eV, so levels may lie further from one edge or both than is given, and one just inside the true gap may be missed."], "on_the_method": {"known_error": "This sort of defect wasn't checked systematically, but donors' levels deeper than 0.1 eV were 0.3 eV from measured ones on average, and anion vacancies' 0.5 eV."}}, "run_times": {"this_property": ["Our DFT code, r²SCAN single point (24 atoms, 36 k-points): 24 s on 4 vCPUs (Intel Xeon).", "Our DFT code, HSE06 single point with band energies (24 atoms, 36 k-points, bands at 2 k-points): 3.7 min on 16 vCPUs (Intel Xeon).", "Our DFT code, r²SCAN single point with band energies (24 atoms, 45 k-points, bands at 4 k-points): 35 s on 4 vCPUs (Intel Xeon).", "Our DFT code, r²SCAN DFPT Γ-point phonons, permittivity and Born charges with their ground state (24 atoms, 45 k-points, further k-points of its own for the field's response): 1.9 min on 16 vCPUs (AMD EPYC).", "pydefect, finite-size charge corrections, 32 runs: 1 to 6 s each on 4 vCPUs (AMD EPYC), summing to 96 s.", "Its runs, timed or not, include those on the perfect crystal, and the semilocal search for the defect's structures."]}}